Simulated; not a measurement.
{"material": "TiAl(101) on LiAlO₂(100) (γ-LiAlO₂ structure)", "family": "metal films on oxides and halides", "design": {"metal": "TiAl(101)", "substrate": "LiAlO2(100)"}, "interface": "TiAl(101) on LiAlO₂(100) (γ-LiAlO₂ structure)", "metal_structure": "L1₀", "model": "A clean film on a clean face, at 0 K. It is strained to a common cell with at least six of its atoms to a layer, and never to a smaller one or a multiple of that, even where the two lattices match, so it usually meets the face at many different sites. The work of adhesion is the work to part them, or twice the metal's surface energy if that is less. The contact angle follows from it by the Young–Dupré equation.", "method": "r²SCAN+rVV10 with PAW, in the DFT code. The learned potential PET-MAD searched for the face's reconstruction and the film's placing, and DFT relaxed the lowest that it found, with the ceramic's lower half held and the film's outer layers rigid. There is no dipole correction. The search had left different reconstructions on the slab's top and its underside, and the film was laid on each. The first is the top's, and the second is the underside's, copied to the top. The work is counted from the more stable interface, which is the second, to the lower of the two bare slabs and of the two free films. The structures, the distances and the work before the sides relax are that interface's. The ceramic's surface energy is that of a slab with the lower of those two reconstructions on both sides, by r²SCAN+rVV10, with its own PAW datasets and a smooth cutoff centred on 540 eV. Each material's crystal, the ceramic's surface energy and the metal's were calculated once beforehand, and aren't among this design's timed runs. The crystals are from the DFT code, and a surface energy whose method isn't given above is from the DFT code.", "check_against_measurements": {"summary": "The work of adhesion was compared with published wetting, mostly read at second hand (Harding 1970, Ogino 1973, Li 1992, Gladkikh 2015, and others). Nearly all is of liquid drops, whose works were divided by 0.78, the median ratio of the liquids' measured tensions to the calculated surface energies. On 46 pairs, changes were 0.73 J/m² off, against 0.84 for predicting none, but changes of substrate alone were no better than predicting none, and Fe, Co and Ni on silica came out about 1 J/m² too low. So the least change is supported only for a change of metal. A single contact angle, fitted to all pairs, does better, at 0.60. Pairs that reacted in the laboratory were left out, though some are allowed here, such as Ti on MgO. The angle was not scored, and the height and the barrier are unchecked. Three pairs that were found later, on Y₂O₃ and BaTiO₃, were missed by 0.4 to 0.6 J/m², and leave those figures nearly as they are. Only 16 of the listed crystals were compared, so the rest are unchecked, as are films of Sb, Bi and compounds.", "properties": {"work of adhesion": {"bar": "missed, with an error in a change of 0.73 J/m² where at most 0.45 was allowed, and 73% of signs right where 80% were needed", "least_change_taken_as_resolved": "0.8 J/m²"}}, "failed": {"a work of adhesion's change between two substrates": "an error in a change of 0.68 J/m², against a bar of 0.45 and 0.60 for predicting no change"}}, "warnings": ["The film is perfectly ordered, and none of its elements is let gather at a face. Its contact angle is only formal."], "caution": "Some of these results are doubtful; see the notes after them.", "work_of_adhesion_J_per_m2": 1.48, "work_to_part_J_per_m2": 1.48, "work_to_part_before_sides_relax_J_per_m2": 3.04, "work_to_part_by_PET_MAD_J_per_m2": null, "given_back_as_sides_relax_J_per_m2": {"film": 0.33, "ceramic": 1.23}, "contact_angle_degrees": 106, "metal_surface_energy_J_per_m2": 2.05, "ceramic_surface_energy_mean_of_both_faces_J_per_m2": 1.15, "first_layer_above_highest_ceramic_atom_angstrom": 1.96, "first_layer_to_nearest_ceramic_atom": {"Al–O": {"least_angstrom": 3.18, "mean_angstrom": 3.32, "film_atoms": 7, "film_atoms_near_the_least": 7, "near_means_within_angstrom": 0.35}, "Al–Al": {"least_angstrom": 2.59, "mean_angstrom": 3.03, "film_atoms": 7, "film_atoms_near_the_least": 4, "near_means_within_angstrom": 0.35}, "Al–Li": {"least_angstrom": 2.81, "mean_angstrom": 3.23, "film_atoms": 7, "film_atoms_near_the_least": 4, "near_means_within_angstrom": 0.35}, "Ti–O": {"least_angstrom": 1.92, "mean_angstrom": 2.19, "film_atoms": 7, "film_atoms_near_the_least": 5, "near_means_within_angstrom": 0.35}, "Ti–Al": {"least_angstrom": 2.81, "mean_angstrom": 3.09, "film_atoms": 7, "film_atoms_near_the_least": 5, "near_means_within_angstrom": 0.35}, "Ti–Li": {"least_angstrom": 2.9, "mean_angstrom": 3.15, "film_atoms": 7, "film_atoms_near_the_least": 4, "near_means_within_angstrom": 0.35}}, "in_the_top_angstrom_of_a_cell_of_the_bare_face": "4 O, 2 Li and 2 Al, for the reconstruction under the film", "area_angstrom2": 96.2, "film_principal_strains": [0.0426, -0.0481], "angle_as_laid_between_film_shortest_in_plane_bond_and_face_shortest_repeat_degrees": 90.0, "k_mesh": [5, 2, 1], "electron_barrier_with_HSE06_edges_eV": 2.0, "ceramic_HSE06_gap_on_its_mesh_eV": 6.6, "barrier_range_over_the_middle_atoms_eV": 0.73, "barrier_definition": "The bulk's HSE06 conduction edge, lined up on the electrostatic potential at the slab's middle atoms, less the slab's r²SCAN+rVV10 Fermi level. The range is the span of those atoms' line-ups. That span is between single sites of a thin, relaxed slab, and isn't the mean's error. In 173 test designs the innermost atoms alone moved the mean by at most about 0.25 eV.", "crystals": ["LiAlO₂ is indexed in P41212, with a = 5.143 Å, c = 6.233 Å, as DFT relaxed it. It started from the Crystallography Open Database's entry 4002659, which PET-MAD relaxed first.", "TiAl is indexed in P4/mmm, with a = 2.806 Å, c = 4.057 Å, as DFT relaxed it. It started from the Materials Project's entry mp-1953, which PET-MAD relaxed first."], "structure_relaxed_by_PET_MAD": {"cell_angstrom": [[5.143, 0.0, 0.0], [0.0, 18.699, 0.0], [0.0, 0.0, 28.664]], "elements": ["O", "O", "O", "Al", "Al", "Al", "Li", "Li", "Li", "O", "O", "O", "O", "O", "O", "Li", "Li", "Li", "Al", "Al", "Al", "O", "O", "O", "O", "O", "O", "Al", "Al", "Al", "Li", "Li", "Li", "O", "O", "O", "O", "O", "O", "Li", "Li", "Li", "Al", "Al", "Al", "O", "O", "O", "O", "O", "O", "Al", "Al", "Al", "Li", "Li", "Li", "O", "O", "O", "O", "O", "O", "Li", "Li", "Li", "Al", "Al", "Al", "O", "O", "O", "O", "O", "O", "Al", "Al", "Al", "Li", "Li", "Li", "O", "O", "O", "O", "O", "O", "Li", "Li", "Li", "Al", "Al", "Al", "O", "O", "O", "Ti", "Ti", "Ti", "Ti", "Ti", "Ti", "Ti", "Al", "Al", "Al", "Al", "Al", "Al", "Al", "Ti", "Ti", "Ti", "Ti", "Ti", "Ti", "Ti", "Al", "Al", "Al", "Al", "Al", "Al", "Al", "Ti", "Ti", "Ti", "Ti", "Ti", "Ti", "Ti", "Al", "Al", "Al", "Al", "Al", "Al", "Al", "Ti", "Ti", "Ti", "Ti", "Ti", "Ti", "Ti", "Al", "Al", "Al", "Al", "Al", "Al", "Al"], "positions_angstrom": [[3.556, 4.711, 5.5], [3.556, 10.944, 5.5], [3.556, 17.177, 5.5], [1.791, 1.472, 5.856], [1.791, 7.705, 5.856], [1.791, 13.938, 5.856], [1.772, 4.626, 5.553], [1.772, 10.859, 5.553], [1.772, 17.092, 5.553], [3.462, 1.396, 5.662], [3.462, 7.628, 5.662], [3.462, 13.862, 5.662], [0.86, 0.061, 5.994], [0.86, 6.294, 5.994], [0.86, 12.527, 5.994], [4.214, 3.12, 5.992], [4.214, 9.353, 5.992], [4.214, 15.586, 5.992], [4.23, 18.577, 6.153], [4.23, 6.111, 6.153], [4.23, 12.344, 6.153], [1.057, 2.955, 6.252], [1.057, 9.188, 6.252], [1.057, 15.421, 6.252], [4.117, 6.112, 7.959], [4.117, 12.345, 7.959], [4.117, 18.578, 7.959], [0.855, 3.137, 8.02], [0.855, 9.37, 8.02], [0.855, 15.603, 8.02], [0.889, 18.656, 8.099], [0.889, 6.19, 8.099], [0.889, 12.423, 8.099], [4.273, 3.225, 8.186], [4.273, 9.458, 8.186], [4.273, 15.691, 8.186], [1.718, 4.545, 8.563], [1.718, 10.778, 8.563], [1.718, 17.011, 8.563], [3.53, 1.558, 8.671], [3.53, 7.791, 8.671], [3.53, 14.024, 8.671], [3.472, 4.675, 8.729], [3.472, 10.908, 8.729], [3.472, 17.141, 8.729], [1.504, 1.688, 8.777], [1.504, 7.921, 8.777], [1.504, 14.154, 8.777], [3.633, 4.803, 10.482], [3.637, 11.037, 10.485], [3.639, 17.264, 10.49], [1.679, 1.569, 10.548], [1.694, 7.791, 10.535], [1.685, 14.03, 10.559], [1.639, 4.679, 10.585], [1.634, 10.905, 10.602], [1.635, 17.136, 10.632], [3.428, 1.437, 10.717], [3.442, 7.672, 10.691], [3.436, 13.903, 10.712], [0.856, 0.146, 11.19], [0.868, 6.363, 11.135], [0.859, 12.606, 11.196], [4.197, 3.135, 11.205], [4.209, 9.357, 11.192], [4.19, 15.593, 11.248], [4.239, -0.005, 11.285], [4.256, 6.232, 11.254], [4.24, 12.46, 11.288], [1.108, 3.0, 11.41], [1.117, 9.208, 11.406], [1.139, 15.43, 11.496], [4.046, 6.122, 13.0], [3.986, 12.318, 13.033], [3.992, 18.571, 13.033], [0.864, 3.175, 13.158], [0.867, 9.28, 13.158], [0.851, 15.544, 13.251], [0.863, 0.073, 13.272], [0.893, 6.246, 13.202], [0.874, 12.454, 13.269], [4.242, 3.308, 13.189], [4.252, 9.471, 13.177], [4.229, 15.726, 13.233], [1.68, 4.618, 13.828], [1.682, 10.693, 13.875], [1.658, 17.003, 13.979], [3.425, 1.612, 13.677], [3.455, 7.782, 13.682], [3.41, 14.017, 13.749], [3.472, 4.734, 13.901], [3.469, 10.876, 13.908], [3.459, 17.161, 13.942], [1.523, 1.791, 14.051], [1.526, 7.857, 13.984], [1.502, 14.187, 14.238], [6.867, 18.176, 16.196], [6.769, 20.803, 15.97], [6.819, 23.557, 16.059], [6.721, 26.381, 15.902], [6.835, 29.116, 16.08], [6.812, 31.83, 16.093], [6.868, 34.304, 16.121], [4.249, 16.934, 16.428], [4.194, 19.556, 16.32], [4.186, 22.257, 16.293], [4.148, 24.955, 16.22], [4.17, 27.705, 16.266], [4.203, 30.399, 16.317], [4.214, 33.024, 16.423], [3.153, 18.298, 18.6], [3.126, 20.968, 18.552], [3.141, 23.639, 18.554], [3.115, 26.312, 18.515], [3.145, 28.987, 18.563], [3.128, 31.654, 18.583], [3.132, 34.323, 18.601], [5.778, 16.956, 18.536], [5.74, 19.622, 18.482], [5.736, 22.297, 18.46], [5.719, 24.974, 18.422], [5.726, 27.659, 18.439], [5.748, 30.332, 18.486], [5.754, 32.999, 18.519], [4.773, 18.301, 20.856], [4.773, 20.972, 20.856], [4.773, 23.643, 20.856], [4.773, 26.314, 20.856], [4.773, 28.986, 20.856], [4.773, 31.657, 20.856], [4.773, 34.328, 20.856], [7.345, 16.965, 20.856], [7.345, 19.636, 20.856], [7.345, 22.308, 20.856], [7.345, 24.979, 20.856], [7.345, 27.65, 20.856], [7.345, 30.321, 20.856], [7.345, 32.993, 20.856], [6.438, 18.301, 23.164], [6.438, 20.972, 23.164], [6.438, 23.643, 23.164], [6.438, 26.314, 23.164], [6.438, 28.986, 23.164], [6.438, 31.657, 23.164], [6.438, 34.328, 23.164], [3.866, 16.965, 23.164], [3.866, 19.636, 23.164], [3.866, 22.308, 23.164], [3.866, 24.979, 23.164], [3.866, 27.65, 23.164], [3.866, 30.321, 23.164], [3.866, 32.993, 23.164]]}, "structure_relaxed_by_DFT": {"cell_angstrom": [[5.143, 0.0, 0.0], [0.0, 18.699, 0.0], [0.0, 0.0, 28.664]], "elements": ["O", "O", "O", "Al", "Al", "Al", "Li", "Li", "Li", "O", "O", "O", "O", "O", "O", "Li", "Li", "Li", "Al", "Al", "Al", "O", "O", "O", "O", "O", "O", "Al", "Al", "Al", "Li", "Li", "Li", "O", "O", "O", "O", "O", "O", "Li", "Li", "Li", "Al", "Al", "Al", "O", "O", "O", "O", "O", "O", "Al", "Al", "Al", "Li", "Li", "Li", "O", "O", "O", "O", "O", "O", "Li", "Li", "Li", "Al", "Al", "Al", "O", "O", "O", "O", "O", "O", "Al", "Al", "Al", "Li", "Li", "Li", "O", "O", "O", "O", "O", "O", "Li", "Li", "Li", "Al", "Al", "Al", "O", "O", "O", "Ti", "Ti", "Ti", "Ti", "Ti", "Ti", "Ti", "Al", "Al", "Al", "Al", "Al", "Al", "Al", "Ti", "Ti", "Ti", "Ti", "Ti", "Ti", "Ti", "Al", "Al", "Al", "Al", "Al", "Al", "Al", "Ti", "Ti", "Ti", "Ti", "Ti", "Ti", "Ti", "Al", "Al", "Al", "Al", "Al", "Al", "Al", "Ti", "Ti", "Ti", "Ti", "Ti", "Ti", "Ti", "Al", "Al", "Al", "Al", "Al", "Al", "Al"], "positions_angstrom": [[3.556, 4.711, 5.5], [3.556, 10.944, 5.5], [3.556, 17.177, 5.5], [1.791, 1.472, 5.856], [1.791, 7.705, 5.856], [1.791, 13.938, 5.856], [1.772, 4.626, 5.553], [1.772, 10.859, 5.553], [1.772, 17.092, 5.553], [3.462, 1.396, 5.662], [3.462, 7.628, 5.662], [3.462, 13.862, 5.662], [0.86, 0.061, 5.994], [0.86, 6.294, 5.994], [0.86, 12.527, 5.994], [4.214, 3.12, 5.992], [4.214, 9.353, 5.992], [4.214, 15.586, 5.992], [4.23, 18.577, 6.153], [4.23, 6.111, 6.153], [4.23, 12.344, 6.153], [1.057, 2.955, 6.252], [1.057, 9.188, 6.252], [1.057, 15.421, 6.252], [4.117, 6.112, 7.959], [4.117, 12.345, 7.959], [4.117, 18.578, 7.959], [0.855, 3.137, 8.02], [0.855, 9.37, 8.02], [0.855, 15.603, 8.02], [0.889, 18.656, 8.099], [0.889, 6.19, 8.099], [0.889, 12.423, 8.099], [4.273, 3.225, 8.186], [4.273, 9.458, 8.186], [4.273, 15.691, 8.186], [1.718, 4.545, 8.563], [1.718, 10.778, 8.563], [1.718, 17.011, 8.563], [3.53, 1.558, 8.671], [3.53, 7.791, 8.671], [3.53, 14.024, 8.671], [3.472, 4.675, 8.729], [3.472, 10.908, 8.729], [3.472, 17.141, 8.729], [1.504, 1.688, 8.777], [1.504, 7.921, 8.777], [1.504, 14.154, 8.777], [3.633, 4.804, 10.473], [3.636, 11.037, 10.476], [3.64, 17.262, 10.484], [1.682, 1.568, 10.554], [1.696, 7.792, 10.539], [1.693, 14.024, 10.558], [1.647, 4.682, 10.599], [1.642, 10.901, 10.621], [1.643, 17.139, 10.646], [3.434, 1.428, 10.695], [3.448, 7.67, 10.663], [3.446, 13.899, 10.679], [0.86, 0.141, 11.18], [0.872, 6.36, 11.122], [0.867, 12.601, 11.182], [4.192, 3.139, 11.208], [4.201, 9.36, 11.201], [4.185, 15.594, 11.253], [4.24, -0.009, 11.294], [4.256, 6.233, 11.252], [4.243, 12.458, 11.281], [1.116, 3.008, 11.388], [1.116, 9.213, 11.392], [1.148, 15.426, 11.481], [4.048, 6.128, 12.983], [3.987, 12.328, 13.01], [3.991, 18.563, 13.03], [0.864, 3.195, 13.136], [0.853, 9.292, 13.147], [0.849, 15.553, 13.229], [0.87, 0.082, 13.29], [0.888, 6.254, 13.196], [0.869, 12.442, 13.258], [4.245, 3.333, 13.14], [4.243, 9.5, 13.145], [4.231, 15.733, 13.202], [1.685, 4.628, 13.81], [1.678, 10.697, 13.857], [1.659, 16.99, 13.957], [3.439, 1.626, 13.672], [3.452, 7.794, 13.68], [3.426, 14.022, 13.754], [3.486, 4.746, 13.915], [3.472, 10.897, 13.923], [3.468, 17.159, 13.967], [1.524, 1.809, 14.004], [1.515, 7.871, 13.957], [1.496, 14.201, 14.226], [6.846, 18.157, 16.22], [6.728, 20.776, 15.919], [6.798, 23.546, 16.042], [6.692, 26.375, 15.87], [6.811, 29.118, 16.072], [6.754, 31.846, 16.047], [6.834, 34.31, 16.097], [4.209, 16.923, 16.436], [4.174, 19.55, 16.325], [4.146, 22.239, 16.311], [4.104, 24.957, 16.248], [4.142, 27.69, 16.299], [4.149, 30.398, 16.326], [4.185, 33.019, 16.445], [3.146, 18.293, 18.619], [3.115, 20.961, 18.575], [3.131, 23.632, 18.576], [3.11, 26.303, 18.552], [3.136, 28.98, 18.585], [3.102, 31.648, 18.604], [3.104, 34.32, 18.625], [5.761, 16.953, 18.564], [5.737, 19.62, 18.506], [5.736, 22.291, 18.48], [5.724, 24.967, 18.442], [5.729, 27.648, 18.467], [5.736, 30.321, 18.502], [5.735, 32.989, 18.54], [4.796, 18.293, 20.868], [4.796, 20.965, 20.868], [4.796, 23.636, 20.868], [4.796, 26.307, 20.868], [4.796, 28.979, 20.868], [4.796, 31.65, 20.868], [4.796, 34.321, 20.868], [7.368, 16.958, 20.868], [7.368, 19.629, 20.868], [7.368, 22.3, 20.868], [7.368, 24.972, 20.868], [7.368, 27.643, 20.868], [7.368, 30.314, 20.868], [7.368, 32.986, 20.868], [6.461, 18.293, 23.176], [6.461, 20.965, 23.176], [6.461, 23.636, 23.176], [6.461, 26.307, 23.176], [6.461, 28.979, 23.176], [6.461, 31.65, 23.176], [6.461, 34.321, 23.176], [3.889, 16.958, 23.176], [3.889, 19.629, 23.176], [3.889, 22.3, 23.176], [3.889, 24.972, 23.176], [3.889, 27.643, 23.176], [3.889, 30.314, 23.176], [3.889, 32.986, 23.176]]}, "notes_on_the_results": {"warnings": ["The ceramic's top, from which the height is taken, is at its highest O, and 0.50 Å above the bare face's. Of the atoms in its outer 1 Å, 6 of 12 O have risen by 0.23 to 0.50 Å, 4 of 6 Al have risen by 0.14 to 0.61 Å and 2 of 12 O have sunk by 0.11 Å. The rest have kept their heights within 0.1 Å.", "The film lies on a reconstruction that, when bare, is 0.44 J/m² above the other. The work to part assumes that the face has time to rebuild as it's bared, and would be 1.92 J/m² if it hadn't. A film that is laid cold may stay on the lower reconstruction, where it takes 0.86 J/m² to part.", "The face's reconstructions come from short searches, so the film or the bare face may prefer yet another."], "why_null": "work_to_part_by_PET_MAD_J_per_m2 wasn't calculated for the slabs that give the work to part."}, "run_times": ["search of a film's placings with PET-MAD (152 atoms): 88 s on 16 vCPUs (AMD EPYC).", "r²SCAN+rVV10 relaxation of a slab, 5 runs (56 to 152 atoms): 62 to 2,147 s each on 16 vCPUs (AMD EPYC, Intel Xeon).", "r²SCAN+rVV10 single point of a bare slab, 2 runs (96 atoms): 46 to 107 s each on 16 vCPUs (Intel Xeon).", "r²SCAN+rVV10 single point of a bare film in the DFT code, 2 runs (56 atoms): 40 to 120 s each on 16 vCPUs (Intel Xeon).", "r²SCAN+rVV10 single point of a joined cell, 2 runs (152 atoms): 156 to 196 s each on 16 vCPUs (Intel Xeon).", "r²SCAN+rVV10 single point of a crystal (16 atoms): 6 s on 16 vCPUs (Intel Xeon).", "HSE06 single point of a crystal (16 atoms): 14 s on 16 vCPUs (Intel Xeon).", "search of a film's placings with PET-MAD (152 atoms): 107 s on 16 vCPUs (AMD EPYC).", "r²SCAN+rVV10 relaxation of a joined cell (152 atoms): 241 s on 16 vCPUs (Intel Xeon).", "r²SCAN+rVV10 relaxation of a bare slab, 2 runs (96 atoms): 92 to 670 s each on 16 vCPUs (Intel Xeon).", "r²SCAN+rVV10 relaxation of a bare film in the DFT code, 2 runs (56 atoms): 171 to 566 s each on 16 vCPUs (Intel Xeon)."]}